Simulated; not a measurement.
{"formula": "BaCuPuS3", "space_group": "Cmcm", "property": "relaxed structure and formation energy", "method": {"name": "r²SCAN", "program": "dft", "known_error": "On compounds of Pa to Cm in our tests, with or without rVV10, it missed over 50 measured formation enthalpies by 0.07 to 0.08 eV per atom and 147 volumes by 2.2% on average."}, "notes": ["A learned potential took the relaxation's first steps, and DFT finished it. No distortion of lower symmetry was looked for, except any that an order of spins or orbitals brings, so the crystal may be unstable against one.", "The values with spin–orbit coupling rest on a further run, with no atom moved and the spins started along c. All the others leave it out. With Pa to Cm we haven't tested the coupling's effect on the formation energy against measurement, and it can differ much between functionals and between programs.", "The hull is built from a list of measured and predicted phases of these elements, in the same method. Most of those were relaxed by a learned potential and then loosely by DFT, which in a few left the potential's cell as it was.", "In our tests the cohesive energies of 22 transition metals missed by 0.4 eV per atom on average, and a compound carries its elements' errors in proportion.", "In our tests the cohesive energies of Th to Cm missed by up to 1 eV per atom.", "The density takes Pu's mass number as 244.", "A label such as S1 counts that element's sites, in the structure's order.", "The formation energy is relative to bcc Ba, fcc Cu, distorted δ-Pu (not its usual form, antiferromagnetic in r²SCAN, unlike the real metal) and orthorhombic S₈.", "Our list of phases has no other structure of this formula, so none was compared.", "A partly filled 5f shell has several states in r²SCAN, and a calculation can end in one that is up to 0.1 eV per atom above the lowest, with another gap and another ranking of the magnetic orders.", "The moments on plutonium are the spins alone, without the orbital moment, which opposes the spin and is usually as large or larger. The real moments on plutonium, and their order, may be quite different, or they may vanish. With five 5f electrons plutonium's real moment is about 1 μB at most, and with six it is zero, so a larger spin here doesn't mean a larger real moment.", "Plutonium has no stable isotope, so this crystal is radioactive.", "With spin–orbit coupling a gap in r²SCAN is usually too narrow, so it needn't be nearer the real one than the gap without.", "r²SCAN can choose the wrong magnetic order, or give one to a crystal that really has none."], "caution": "Some of these results are doubtful; see the notes after them.", "values": {"formation_energy_eV_per_atom": -1.865, "energy_above_hull_meV_per_atom": 0, "cohesive_energy_eV_per_atom": 4.87, "band_gap_eV": 0.43, "gap_is_direct": false, "least_direct_gap_eV": 0.52, "density_g_per_cm3": 6.24, "volume_Å3_per_atom": 24.01, "magnetic_order": "ferromagnetic", "kind_of_order_is_decided_in_this_method": false, "net_moment_μB_per_formula_unit": 5.0, "formation_energy_with_spin_orbit_eV_per_atom": -1.85, "band_gap_with_spin_orbit_eV": 0.33, "dimensions_of_bonding": 3, "is_polar": false, "nearest_neighbours_Å": {"Cu–S": 2.32, "Pu–S": 2.77, "Ba–S": 3.15}, "neighbours": {"Ba": "8 S (2 at 3.15, 4 at 3.24 and 2 at 3.67 Å) and 3 Cu (2 at 3.64 and 1 at 3.74 Å) [1 more S at 4.36 Å]", "Cu": "4 S (2 at 2.32 and 2 at 2.43 Å) [CuS₄ tetrahedron]", "Pu": "6 S (2 at 2.77 and 4 at 2.80 Å) [PuS₆ octahedron, angles 87 to 93°]", "S1": "2 Cu at 2.43 Å (113° apart), 2 Pu at 2.77 Å and 2 Ba at 3.15 Å", "S2": "1 Cu at 2.32 Å, 2 Pu at 2.80 Å and 3 Ba (2 at 3.24 and 1 at 3.67 Å)"}, "shortest_distances_of_other_pairs_Å": {"Cu–Pu": 3.34}, "lowest_mixture_of_other_formulas": [{"formula": "Ba2Cu2PuS5", "space_group": "C2/m", "share_of_atoms": 0.556, "formation_energy_eV_per_atom": -1.707, "structure_is_by_analogy": true}, {"formula": "BaPu2S4", "space_group": "Pnma", "share_of_atoms": 0.389, "formation_energy_eV_per_atom": -2.272, "structure_is_by_analogy": true}, {"formula": "Cu", "share_of_atoms": 0.056}], "energy_above_that_mixture_meV_per_atom": -34}, "structure": {"cell": {"a": 4.07, "b": 13.524, "c": 10.469}, "sites": [["Ba", "4c", 0, 0.2556, 0.25], ["Cu", "4c", 0, 0.5323, 0.25], ["Pu", "4a", 0, 0, 0], ["S", "4c", 0, 0.9335, 0.25], ["S", "8f", 0, 0.3679, 0.5696]], "relaxed_in": "r²SCAN", "before_relaxation": {"source": "a calculated one from the Alexandria database", "space_group": "Cmcm", "cell": {"a": 4.075, "b": 13.548, "c": 10.341}, "sites": [["Ba", "4c", 0, 0.2563, 0.25], ["Cu", "4c", 0, 0.532, 0.25], ["Pu", "4a", 0, 0, 0], ["S", "4c", 0, 0.9356, 0.25], ["S", "8f", 0, 0.369, 0.5661]]}}, "notes_on_the_results": {"notes": ["Through its 8 S, Ba shares faces with 2 Ba, edges with 4 Ba, 3 Cu and 6 Pu, and corners with 4 Cu and 4 Pu. Through its 4 S, Cu shares edges with 3 Ba and 4 Pu, and corners with 4 Ba and 2 Cu (Cu–S–Cu 113°). Through its 6 S, Pu shares edges with 6 Ba, 4 Cu and 2 Pu, and corners with 4 Ba and 2 Pu (Pu–S–Pu 142°).", "The relaxed crystal is itself among the listed phases, one from OQMD.", "The magnetic order is undecided, since the lowest states are too close to rank with confidence.", "The gap depends on the order: in r²SCAN and on the same k-points, another state, with opposed spins and no net moment, has a gap that is 0.06 eV wider.", "The band gap is indirect, from Γ to the zone-boundary point k = (0, 1, 0). Both edges of the gap belong to the majority spin. The least direct gap within one spin lies at the zone-boundary point k = (0, 1, 0). r²SCAN puts the filled 5f levels of plutonium too high and the empty ones too low, so the real gap may be much wider than r²SCAN's. Here k is in the reciprocal axes of the conventional cell.", "Spin–orbit coupling changes the gap by at most a third, and on average narrows the direct gaps by under a third of the least one, so the bands are taken not to be inverted by it."]}, "run_times": {"relaxation_and_ground_state": ["The learned potential PET-OMat, first guess at the structure, which DFT may not use (12 atoms): 8 s on 4 vCPUs (Intel Xeon).", "r²SCAN single point, 3 runs (12 atoms, spin-polarised): from 72 s (48 k-points) to 2.1 min (96 k-points, light settings) on 4 vCPUs (Intel Xeon), summing to 4.5 min.", "r²SCAN single point, 13 runs (spin-polarised): from 24 s (12 atoms, 80 k-points, light settings) to 3.9 min (48 atoms, 36 k-points, light settings) on 16 vCPUs (Intel Xeon), summing to 17 min.", "r²SCAN relaxation (12 atoms, 80 k-points, spin-polarised, 7 steps): 2.1 min on 16 vCPUs (Intel Xeon).", "r²SCAN single point with band energies, 2 runs (12 atoms, 144 k-points, spin-polarised): 35 s (bands at 21 k-points) and 92 s (bands at 99 k-points) on 16 vCPUs (Intel Xeon).", "r²SCAN single point with band energies (12 atoms, 48 k-points, bands at 14 k-points, spin-polarised): 98 s on 4 vCPUs (Intel Xeon).", "r²SCAN+SOC single point with band energies, 2 runs (12 atoms, 48 k-points): 5.6 min (bands at 14 k-points) and 7.1 min (with a search for the band edges over many further k-points) on 16 vCPUs (Intel Xeon).", "Together these used 9.5 vCPU-hours."]}}